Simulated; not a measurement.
{"film": "CoSi2", "face": "CoSi₂(110)", "precursor": "CoH(PF3)4", "co_reactants": ["Si3H8"], "about": "A calculated cycle of thermal atomic layer deposition (ALD), in growth on one face of the film itself, so it says nothing of nucleation on another material. Its values are calculated, and use a measurement only where they say so. The precursor and the process may never have been tried, and volatility wasn't calculated. * marks an adsorbed species, (g) a gas and (s) a solid. Formulas show which atoms are joined, and no multiple bonds.", "caveat": "In rev-vdW-DF2's tests of this slab with Cl, CO and an adatom, a finer k-mesh than the energies' moved an energy of adsorption by up to 0.03 eV (1.8%), a wider cell (where the site was the same) by 0.02 eV (1.3%), and more held layers by 0.03 eV (1.8%), where the percentages are of those energies' mean size.", "series": ["Thermal ALD on CoSi₂(110) with Si3H8, in which the metal's precursor changes", "Thermal ALD on CoSi₂(110) from CoH(PF3)4, in which the co-reactant changes", "Thermal ALD from CoH(PF3)4 and Si3H8, in which the film or its face changes"], "conditions": "CoH(PF3)4 at 10 Pa for 2 s, then Si3H8 at 100 Pa for 10 s, each followed by 5 s in vacuum.", "method": {"slab": "The slab was cut from the crystal at rev-vdW-DF2's lattice (a = 5.349 Å), and is 7.6 Å thick, with its lowest 60% of atoms held and Co and Si outermost. In rev-vdW-DF2 its surface energy is 16% above that of the lowest face that was tried, (111), at chemical potentials midway between those of the film's equilibria with its two neighbouring solids.", "dft": "Plane-wave PAW DFT in our DFT code. Each adsorbed fragment and each step was calculated alone on a slab about 11 to 14 Å wide. Learned potentials proposed poses and paths, and rev-vdW-DF2 gave the structures and the adsorbates' harmonic vibrations. r²SCAN+rVV10, optB88-vdW and RPBE are single points on those. optB88-vdW is close kin to rev-vdW-DF2, so their agreement shows little. RPBE has no dispersion, and can leave a molecule unbound on those structures, which acts as a false barrier to its landing, so its kinetics means little for bulky precursors.", "network": "The steps were listed by rule: the loss of each ligand, the scissions of small fragments, chosen transfers of H and of ligands, and the ways to volatile products. A step outside that list may be faster. A metal complex or silane that any of our cycles doses is taken only in the pose in which it lands, even where a step makes it on the face. Some have a form that is lower by 0.2 to about 2 eV, so such a step can be far too slow.", "rates": "Harmonic transition-state theory, on the adsorbates' own modes less a saddle's lowest, with those under 50 cm⁻¹ raised to that, and ideal gases with their full entropy. There's no tunnelling, and equivalent paths count once. Diffusion and a molecule's landing in its adsorbed state are assumed to have no barrier. An atom joins or leaves a solid, with no barrier, as a bare adatom. On a flat face a lone one usually lies well above the solid, so the last ligand may leave more easily at a real step or island. A metal atom can also do so with one of the face's O, as at a kink, and in a further run with one halogen. Either can give etching, which may or may not be real. Where DFT's layers of a compound film's own elements, or of Al or Zn, gather into islands, atoms also pass straight between those and the solids, which can speed etching as well as growth, though a step's values are a lone adatom's. Other atoms first have to leave theirs.", "simulation": "Our own mean-field rate equations, with 15 sites a nm² and nothing fitted to measurements, ran from the clean face for up to 100 cycles. Residues can go on building up for thousands, so even a growth that isn't marked as still changing may later fall, or stop. By-products never return, one with a metal, Si or B but no C or H leaves no faster than its vapour pressure in that functional allows (where it isn't also a reactant, and the calculated solids and 100 Pa of O2 can make it up; RPBE's is often many powers of ten above the others', and can give false etching), and the face keeps its structure. In a cycle, residues stay on top and block the face, and a solid that their chemical potentials favour is only noted. The precursor was also run by itself, on the steps that all its cycles on this face share, and once more with its metal's carbides, nitrides, oxides and phosphides free to grow and one atomic layer of the film within reach. Any carbon of its own can also become graphite, with no barrier, in a third such run, and in no other. In those three its own O, and its N except on a nitride, are crowded as its other fragments are. No other solid has a surface of its own, so the model can miss the growth of an oxide that ends a real window. The cycles ended sooner only where they repeated exactly, or were very slow to integrate. Any others are marked as still changing if their deposit varied by over 5% plus 0.005 atoms a nm² in the last 30, unless they swing. A swing's mean can depend on the time steps. The metal and each calculated compound of the film's two elements can grow, with no barrier to nucleation or to mixing, though a bare metal atom reaches a compound only through its pure solid, and one atomic layer of the earlier film can react in each cycle, or in the whole of a reactant's run by itself. Many windows rest on that depth. Si or B that nothing takes up stays adsorbed, so its dose limits itself by assumption. Bare foreign adatoms that are under 1e-20 a site name no solid, unless the face also holds islands of them, or bare carbon chains.", "crowding": "A fragment's binding weakens as in DFT's layers of it, or of one with the same two or more atoms other than H, and steeply beyond the densest, which a small cell can make too sharp for a large ligand. Any other, and NH3, is raised by the layer's spreading pressure times its van der Waals footprint, and if it's volatile by at most its binding. Any attraction in DFT's layers is left out, unless single atoms gather into islands. A gas with a calculated vapour pressure counts as volatile above 1e-4 Pa, a sharp switch that can itself start or stop the growth. Only this cycle's own layers lend their curves, so another cycle on this face may crowd the same fragment differently. A molecule that may lie on top of the layer takes almost no room, so one that evaporates slowly can pile up past a layer. A metal complex's saddle is raised as its reactants are, and any other by the mean of its two sides. There are no hydrogen bonds between unlike species, so NH3 and H2O are hindered too much. In 5678 of our rev-vdW-DF2 calculations of a fragment or a saddle in a layer of another, made after this rule was chosen, the mean rise was 0.52 eV, and 0.80 eV by this rule, whose mean error was 0.50 eV (77% of the rises' mean size). 40% of those layers were of O, CO, Cl or F, and 75% on pure metals. A full layer can jam, since a step's products need their whole size in it, which can give a false lack of growth. Growth can be very sensitive to those sizes: making one residue 7% smaller cut one cycle's a hundredfold, and giving fragments that differ only in H their own sizes, in place of one, moved some onsets by over 200 K, in several functionals alike. The model also assumes that H crowds only H, that bare metal atoms crowd only each other, that a co-reactant's own O, N, halogen, Si, B, Al or Zn species crowd only each other (but for O beside a halide or oxide precursor), and that all the rest crowd each other. In DFT's layers those groups do crowd each other. The assumption stands in for a real layer's defects and for reactions on top of it, so the groups' amounts can add up to more than a real face holds. One further run has a single group."}, "checks_against_measurements": ["This model missed our pass mark against published processes (70% of each outcome right, and temperatures within 50 K, better than guessing their median and 75% in order). So did an earlier version, whose cases guided its changes. It ran at its own doses, on flat faces, and is fitted to no case, but wasn't built blind to any. Growth counted, self-limited or not, at any temperature that the paper tried, unless one foreign solid stayed favoured. The figures are rev-vdW-DF2's. Its new cases are too few for a pass. Of 6 processes that grew the metal, it grew it in 3, but all of those are just old cases with one more dose. In 6 that grew an oxide or a nitride, it grew no metal, but nothing else either. For 7 precursors, its temperatures of decomposition were a mean 219 K from the published ones (42% of the absolute temperature; +162 K with its sign), or 120 K (23%; +40 K) if their carbon can become graphite, against 85 K for guessing their median. Many of the published ones are only upper bounds, and one is disputed. On the old cases, which are no test of the changes, it grew the metal in 19 of the 24 that did (RPBE in 4, and rev-vdW-DF2 in 2 if every adsorbate crowds every other), and wrongly in 3 of the 11 that didn't. It was off by 78 K (16%; +58 K) in 18 lowest reported temperatures of growth, against 47 K for guessing, and by 267 K (50%; +255 K) in 8 of decomposition, or 126 K (24%; +37 K) with graphite, against 86 K. Temperatures outside 50 to 650 °C count as those ends, and without graphite 9 of the 15 precursors didn't decompose below 650 °C. Most of the processes that grew the metal burn the ligands of Ru, Rh or Ir, and none confirms the model's growth from a chloride, or of a silicide or an aluminide.", "The model also missed our pass mark on published processes for Co, Cu, Ni, Pt, W and four nitrides, with no silicide or aluminide among them. They were listed beforehand, but the model was then changed after runs on closely related cycles, and a few weren't calculated. In rev-vdW-DF2 it grew the metal in 13 of 15 that did (7 if every adsorbate crowds every other, and 4 in RPBE), though two of those were only a Cu precursor's own decomposition. The count stayed at 13 until more of nitrogen's steps were added, which made it 14, but that came after these results had been seen, so the gain is no test. It grew the metal in just 2 of 12 more that had been set aside as poorer tests. It grew a conducting nitride in 2 of 10 that did, and only from 450 °C. Of 28 that gave an oxide, another nitride or nothing, it wrongly grew the conductor in 11 (4 with that crowding), and nothing in 14. With O₂ or O₃ as the only co-reactant, all 12 processes of Co, Cu, Ni and W really gave oxides, but it gave the metal in 7. It was off by a mean 122 K (23% of the absolute temperature; +89 K with its sign) in 11 lowest reported temperatures of growth, most of all on the nitrides, against 79 K for guessing their median. In 11 temperatures of decomposition, many only bounds and none on Cu or Ni, it was off by 264 K (51%; +264 K), or 135 K (26%; +84 K) with graphite, against 66 K. Those figures count as 650 °C the 2 that didn't grow below that, and the 7 that didn't decompose (1 with graphite).", "Against the tabulated enthalpies of 26 whole reactions of 12 precursors (halides, carbonyls and RuO₄), for each molecule of precursor, the mean absolute error was 1.57 eV (47% of the mean size) in rev-vdW-DF2, 1.59 (47%) in r²SCAN+rVV10, 1.94 (57%) in optB88-vdW and 1.76 (52%) in RPBE. Every one was too far uphill in every method, so the methods' spread doesn't show this error. VASP repeated three of them in all but RPBE, and was a further 0.05 to 0.36 eV uphill (2% to 13% of the error). In rev-vdW-DF2, 93 differences between them of over 0.3 eV (5.1 on average) were 15% off, and 95% had the right sign. So rev-vdW-DF2 missed our pass mark (0.5 eV and 15%). For 3 that burn two precursors' ligands, the mean absolute error was 5.53 eV (8.9% of the mean size) in rev-vdW-DF2, 4.46 (7.1%) in r²SCAN+rVV10, 5.67 (9.1%) in optB88-vdW and 4.88 (7.8%) in RPBE. So rev-vdW-DF2 missed our pass mark (the same).", "Against 15 barriers of small molecules on Ru, Rh, Ir and NiAl, derived from measurements (three are those of functionals that match molecular beams, one of them RPBE), the mean absolute error was 0.41 eV (46% of the mean size) in rev-vdW-DF2, 0.50 (55%) in r²SCAN+rVV10, 0.35 (39%) in optB88-vdW and 0.16 (18%) in RPBE. On average rev-vdW-DF2 put the 7 from the gas 0.56 eV (77%) too low, the 5 splittings on the surface 0.29 eV (31%) too low and the 3 recombinations 0.28 eV (22%) too high. In rev-vdW-DF2, 29 differences between them of over 0.2 eV (0.87 on average) were 58% off, and 86% had the right sign. So rev-vdW-DF2 missed our pass mark (0.2 eV and 25%, with differences under 50% off and 85% right in sign). RPBE met it. Trends between faces are barely tested. No measured case had a halogen, a precursor or a large ligand, or was on Mo or a silicide.", "Against 9 binding energies of H, O and small molecules on Ru, Rh and Ir, derived from measurements, the mean absolute error was 0.33 eV (29% of the mean size) in rev-vdW-DF2, 0.49 (43%) in r²SCAN+rVV10, 0.33 (29%) in optB88-vdW and 0.29 (25%) in RPBE. In rev-vdW-DF2, all of them were too strong. RPBE's error is mostly that of NH₃ and two alkanes, which it binds too weakly or not at all. In rev-vdW-DF2, 7 differences between them of over 0.2 eV (0.61 on average) were 25% off, and 100% had the right sign. So rev-vdW-DF2 missed our pass mark (0.2 eV and 25%, with differences under 50% off and 85% right in sign). Trends between faces are barely tested. No measured case had a halogen, a precursor or a large ligand, or was on Mo or a compound."], "this_network": {"fragments": 45, "steps": {"with a saddle": 45, "with no saddle on their lowest proposed path": 4, "with an estimated top": 4, "dropped, since a fragment of theirs falls apart by itself": 4}, "layers": 9}, "how_steps_are_given": "Each functional's list is the reaction energy and the barrier (electronic, in eV), and log10 of the rate constant per second at 200, 300 and 400 °C. All are for the bare face, and count from reactants that lie apart, so crowding changes them. A rate is the constant times each reactant's coverage, and a landing's is for one site at its dose's pressure. The bonds and the prefactor are rev-vdW-DF2's, and the prefactor goes with the electronic barrier at 300 °C. The lists of fastest steps rank only scissions, chosen transfers and desorption, and not additions or most other reverse steps, which may be faster.", "cycle": {"simulation": "rev-vdW-DF2's at 400 °C", "outcome": "no growth of CoSi2", "route": "A closed route for one unit of film, which doesn't run at any useful rate. It's pieced together from the commonest steps in any of that simulation's cycles, with a preference for taking up a co-reactant and for ordinary by-products.", "net": {"reaction": "CoH(PF3)4(g) + 2/3 Si3H8(g) → CoSi2(s) + 4 PF3(g) + 19/6 H2(g)", "electronic energy, and free energy at 200, 300 and 400 °C with each gas at 1 bar, in eV": {"rev-vdW-DF2": [0.19, -3.68, -4.4, -5.12], "r²SCAN+rVV10": [1.1, -2.77, -3.49, -4.21], "optB88-vdW": [0.44, -3.43, -4.15, -4.87], "RPBE": [0.04, -3.83, -4.55, -5.26]}, "agreement": "The functionals agree on the sign at 300 °C, where they differ by up to 1.06 eV, or 26% of its mean size.", "by_other_methods": {"about": "Enthalpy at 298 K, partly from measurement. The gases and the solid's free atoms are in each method, in Gaussians, with rev-vdW-DF2's vibrations. The atoms condense by their elements' measured enthalpies of sublimation (CRC Handbook, 2000), and a compound forms from its elements in rev-vdW-DF2. It has no spin–orbit coupling, whose lowering of a heavy atom would put deposition further downhill. No rate or simulation uses it. Against the tabulated enthalpies of 12 reductions of gaseous halides and oxides by H₂, the mean absolute error was 0.46 eV (20% of the mean size) in ωB97M-V, 0.55 (23%) in ωB97M(2) and 0.35 (15%) in CCSD(T). So ωB97M-V missed our pass mark (0.5 eV and 15%). On the 26 reactions by which the slabs' methods were checked, the mean absolute error was 0.72 eV (21% of the mean size) in ωB97M-V, 0.85 (25%) in ωB97M(2) and 0.32 (9.4%) in CCSD(T). On the 3 that burn ligands, the mean absolute error was 1.68 eV (2.7% of the mean size) in ωB97M-V, 1.68 (2.7%) in ωB97M(2) and 0.32 (2.1%) in CCSD(T) (on the 1 that gave a value). No scored case had Rh or Ir. The double hybrid ωB97M(2) can break down on Ni and Co complexes: it gives 4.0 eV for Ni(CO)4 → Ni + 4 CO, over twice CCSD(T)'s 1.9. No scored case had Co.", "enthalpy_at_25_°C_eV": {"ωB97M-V": -1.13, "ωB97M(2)": 2.06}}}, "doses": [{"dose": "CoH(PF3)4", "sum": "CoH(PF3)4(g) + 2 Si* → CoSi2(s) + 4 PF3(g) + 1/2 H2(g)", "steps": [{"step": "CoH(PF3)4(g) → CoH(PF3)4*", "rev-vdW-DF2": [-0.54, 0.0, 3.6, 3.3, 2.8], "r²SCAN+rVV10": [-0.65, 0.0, 3.6, 3.6, 3.5], "optB88-vdW": [0.0, 3.6, 3.6, 3.5], "RPBE": [0.27, 0.27, -4.5, -3.8, -3.3]}, {"step": "CoH(PF3)4* → Co(PF3)4* + H*", "rev-vdW-DF2": [0.33, 0.55, 8.0, 8.8, 9.5], "r²SCAN+rVV10": [0.26, 0.59, 7.5, 8.5, 9.2], "optB88-vdW": [0.31, 0.54, 8.0, 8.9, 9.5], "RPBE": [0.83, 1.01, 3.1, 4.8, 6.0], "bonds_at_the_saddle": "Co–H 2.33 Å", "log10_prefactor": 13.6}, {"step": "Co(PF3)4* → Co(PF3)3* + PF3*", "rev-vdW-DF2": [-2.9, 0.36, 7.2, 7.9, 8.4], "r²SCAN+rVV10": [-3.31, 0.17, 9.3, 9.6, 9.8], "optB88-vdW": [-2.71, 0.45, 6.3, 7.1, 7.7], "RPBE": [-2.54, 0.93, 1.2, 2.9, 4.1], "bonds_at_the_saddle": "Co–P 2.22 Å", "log10_prefactor": 11.1}, {"step": "Co(PF3)3* → Co(PF3)2* + PF3*", "rev-vdW-DF2": [-0.24, 0.82, 3.9, 5.4, 6.5], "r²SCAN+rVV10": [-0.16, 1.01, 1.9, 3.8, 5.1], "optB88-vdW": [-0.28, 0.79, 4.3, 5.7, 6.8], "RPBE": [-0.44, 0.87, 3.4, 5.0, 6.2], "bonds_at_the_saddle": "Co–P 2.17 Å", "log10_prefactor": 12.7}, {"step": "Co(PF3)2* → Co(PF3)* + PF3*", "rev-vdW-DF2": [-1.62, 0.39, 9.0, 9.7, 10.2], "r²SCAN+rVV10": [-1.81, 0.46, 8.2, 9.0, 9.6], "optB88-vdW": [-1.46, 0.45, 8.3, 9.1, 9.7], "RPBE": [-1.59, 0.47, 8.0, 8.9, 9.5], "bonds_at_the_saddle": "Co–P 2.15 Å", "log10_prefactor": 13.1}, {"step": "Co(PF3)* → Co* + PF3*", "rev-vdW-DF2": [-0.19, 0.79, 4.2, 5.7, 6.7], "r²SCAN+rVV10": [-0.12, 0.9, 3.0, 4.7, 5.8], "optB88-vdW": [-0.24, 0.83, 3.8, 5.4, 6.4], "RPBE": [-0.26, 0.84, 3.7, 5.2, 6.3], "bonds_at_the_saddle": "Co–P 2.35 Å", "log10_prefactor": 12.6}, {"step": "PF3* → PF3(g)", "times": "4", "rev-vdW-DF2": [1.46, 1.46, 2.0, 4.5, 6.3], "r²SCAN+rVV10": [1.79, 1.79, -1.5, 1.6, 3.8], "optB88-vdW": [1.47, 1.47, 1.9, 4.4, 6.2], "RPBE": [0.94, 0.94, 7.6, 9.1, 10.1], "log10_prefactor": 17.3}, {"step": "2 H* → H2*", "times": "1/2", "rev-vdW-DF2": [0.13, 0.34, 10.7, 11.4, 11.8], "r²SCAN+rVV10": [0.29, 0.49, 9.2, 10.1, 10.7], "optB88-vdW": [0.09, 0.34, 10.7, 11.4, 11.8], "RPBE": [0.07, 0.31, 11.1, 11.7, 12.1], "bonds_at_the_saddle": "H–H 1.38 Å", "log10_prefactor": 14.4}, {"step": "H2* → H2(g)", "times": "1/2", "rev-vdW-DF2": [0.39, 0.39, 11.3, 11.8, 12.2], "r²SCAN+rVV10": [0.52, 0.52, 9.9, 10.7, 11.2], "optB88-vdW": [0.36, 0.36, 11.6, 12.1, 12.4], "RPBE": [0.22, 0.22, 13.0, 13.1, 13.1], "log10_prefactor": 15.3}, {"step": "Co* → Co(s)", "reaction_energy_eV": {"rev-vdW-DF2": 1.18, "r²SCAN+rVV10": 1.08, "optB88-vdW": 1.07, "RPBE": 1.26}}, {"step": "1/2 Co(s) + Si* → 1/2 CoSi2(s)", "times": "2", "reaction_energy_eV": {"rev-vdW-DF2": -0.68, "r²SCAN+rVV10": -0.55, "optB88-vdW": -0.61, "RPBE": -0.56}}]}, {"dose": "Si3H8", "sum": "2/3 Si3H8(g) → 8/3 H2(g) + 2 Si*", "steps": [{"step": "Si3H8(g) → SiH3SiHSiH2* + 2 H*", "times": "2/3", "note": "No minimum was found for Si3H8*, whose pieces stand for it.", "rev-vdW-DF2": [-2.39, 0.0, 4.9, 4.9, 4.8], "r²SCAN+rVV10": [-2.98, 0.0, 4.9, 4.9, 4.8], "optB88-vdW": [-2.16, 0.0, 4.9, 4.9, 4.8], "RPBE": [-1.23, 0.0, 4.9, 4.9, 4.8]}, {"step": "SiH3SiHSiH2* → SiH2SiH* + SiH3*", "times": "2/3", "rev-vdW-DF2": [-0.97, 0.06, 11.6, 11.7, 11.7], "r²SCAN+rVV10": [-1.22, 0.1, 11.2, 11.3, 11.4], "optB88-vdW": [-0.86, 0.07, 11.6, 11.7, 11.7], "RPBE": [-0.83, 0.11, 11.1, 11.3, 11.4], "bonds_at_the_saddle": "Si–Si 2.40 Å", "log10_prefactor": 12.2}, {"step": "SiH2SiH* → SiH2* + SiH*", "times": "2/3", "note": "Its lowest proposed path had no saddle. Any further barrier is the height of a pose on that path over the lowest one.", "rev-vdW-DF2": [0.08, 5.2, 6.6, 7.6], "r²SCAN+rVV10": [-0.08, 0.86, 4.1, 5.7, 6.9], "optB88-vdW": [0.24, 0.7, 5.8, 7.1, 8.0], "RPBE": [-0.01, 0.72, 5.6, 7.0, 7.9], "log10_prefactor": 13.3}, {"step": "SiH3* → SiH2* + H*", "times": "2/3", "rev-vdW-DF2": [0.03, 0.17, 11.9, 12.2, 12.4], "r²SCAN+rVV10": [-0.13, 0.16, 12.1, 12.3, 12.5], "optB88-vdW": [0.15, 0.2, 11.6, 11.9, 12.2], "RPBE": [0.06, 0.19, 11.7, 12.0, 12.3], "bonds_at_the_saddle": "Si–H 2.33 Å", "log10_prefactor": 13.7}, {"step": "SiH2* → SiH* + H*", "times": "4/3", "rev-vdW-DF2": [-0.36, 0.02, 12.9, 12.9, 12.9], "r²SCAN+rVV10": [-0.53, 0.0, 13.0, 13.1, 13.1], "optB88-vdW": [-0.28, 0.09, 12.2, 12.3, 12.4], "RPBE": [-0.4, 0.0, 13.0, 13.1, 13.1], "bonds_at_the_saddle": "Si–H 2.02 Å", "log10_prefactor": 13.1}, {"step": "SiH* → Si* + H*", "times": "2", "rev-vdW-DF2": [0.36, 0.63, 7.0, 8.1, 8.9], "r²SCAN+rVV10": [0.41, 0.77, 5.5, 6.9, 7.9], "optB88-vdW": [0.27, 0.56, 7.8, 8.8, 9.5], "RPBE": [0.41, 0.68, 6.4, 7.7, 8.5], "bonds_at_the_saddle": "Si–H 2.20 Å", "log10_prefactor": 13.7}, {"step": "2 H* → H2*", "times": "8/3", "values": "as above"}, {"step": "H2* → H2(g)", "times": "8/3", "values": "as above"}]}]}, "competing_reactions": {"fastest_steps_of_each_reactant_and_ligand": {"CoH(PF3)4*": [{"step": "CoH(PF3)4* → CoH(PF3)4(g)", "rev-vdW-DF2": [0.54, 0.54, 12.5, 13.1, 13.1], "r²SCAN+rVV10": [0.65, 0.65, 11.3, 12.4, 13.0], "optB88-vdW": [10.3, 11.5, 12.3], "RPBE": [-0.27, 0.0, 13.0, 13.1, 13.1], "log10_prefactor": 17.9}, {"step": "CoH(PF3)4* → Co(PF3)4* + H*", "values": "as above"}, {"step": "CoH(PF3)4* + H* → Co(PF3)4* + H2*", "rev-vdW-DF2": [0.46, 0.67, 7.2, 8.3, 9.2], "r²SCAN+rVV10": [0.55, 0.9, 4.6, 6.2, 7.4], "optB88-vdW": [0.4, 0.65, 7.4, 8.5, 9.3], "RPBE": [0.9, 0.9, 3.5, 5.3, 6.6], "bonds_at_the_saddle": "Co–H 2.30 Å, H–H 0.91 Å", "log10_prefactor": 14.2}], "PF3*": [{"step": "PF3* → PF2* + F*", "rev-vdW-DF2": [0.03, 0.87, 3.6, 5.1, 6.3], "r²SCAN+rVV10": [0.01, 0.93, 3.0, 4.7, 5.9], "optB88-vdW": [0.02, 0.89, 3.4, 5.0, 6.1], "RPBE": [0.13, 0.99, 2.3, 4.1, 5.4], "bonds_at_the_saddle": "P–F 2.02 Å", "log10_prefactor": 12.8}, {"step": "PF3* → PF3(g)", "values": "as above"}]}, "the_precursor_alone": {"about": "One dose and purge of the precursor on the clean face at 400 °C, in rev-vdW-DF2's simulation.", "gases_given_off_less_taken_up_per_nm2": {"SiF2(g)": 1.4, "PF3(g)": 1.3, "CoH(PF3)4(g)": -0.56, "H2(g)": 0.28}, "left_on_each_nm2": {"Si*": 6.2, "Co*": 3.9, "P*": 0.97, "SiF*": 0.2}, "one_of_its_routes": "CoH(PF3)4(g) → Co* + 4 PF3(g) + 1/2 H2(g)", "steps": [{"step": "CoH(PF3)4(g) → CoH(PF3)4*", "values": "as above"}, {"step": "CoH(PF3)4* → Co(PF3)4* + H*", "values": "as above"}, {"step": "Co(PF3)4* → Co(PF3)3* + PF3*", "values": "as above"}, {"step": "Co(PF3)3* → Co(PF3)2* + PF3*", "values": "as above"}, {"step": "Co(PF3)2* → Co(PF3)* + PF3*", "values": "as above"}, {"step": "Co(PF3)* → Co* + PF3*", "values": "as above"}, {"step": "PF3* → PF3(g)", "times": "4", "values": "as above"}, {"step": "2 H* → H2*", "times": "1/2", "values": "as above"}, {"step": "H2* → H2(g)", "times": "1/2", "values": "as above"}]}, "by_thermodynamics": {"about": "Each reactant's most favourable overall reaction by itself or with the film, whatever its rate, among the calculated solids and this network's gases, by rev-vdW-DF2's free energy at 300 °C.", "CoH(PF3)4": {"reaction": "2 CoSi2(s) + CoH(PF3)4(g) → 2 CoP2(s) + CoSi(s) + 3 SiF4(g) + 1/2 H2(g)", "electronic energy, and free energy at 200, 300 and 400 °C with each gas at 1 bar, in eV": {"rev-vdW-DF2": [-9.94, -11.48, -11.77, -12.06], "r²SCAN+rVV10": [-9.91, -11.46, -11.75, -12.03], "optB88-vdW": [-10.19, -11.74, -12.03, -12.31], "RPBE": [-9.32, -10.87, -11.16, -11.44]}, "agreement": "The functionals agree on the sign at 300 °C, where they differ by up to 0.87 eV, or 7% of its mean size."}, "Si3H8": {"reaction": "Si3H8(g) → 3 Si(s) + 4 H2(g)", "electronic energy, and free energy at 200, 300 and 400 °C with each gas at 1 bar, in eV": {"rev-vdW-DF2": [-0.87, -2.29, -2.55, -2.82], "r²SCAN+rVV10": [-0.72, -2.15, -2.41, -2.68], "optB88-vdW": [-0.78, -2.2, -2.47, -2.74], "RPBE": [-0.21, -1.63, -1.89, -2.16]}, "agreement": "The functionals agree on the sign at 300 °C, where they differ by up to 0.66 eV, or 28% of its mean size."}}, "decomposition_in_the_gas": {"method": "Single points in Gaussian bases in our DFT code, on PBE0-D3(BJ) structures, for the single steps that a search with the learned potential OrbMol-v2 found likeliest. Saddles have transition-state theory's rates, and bonds that break without one a ceiling, from rejoining at every collision. The rates are for 10 Pa of the vapour in 100 Pa of N2, and are forward ones alone, so less is lost where the products rejoin. Surfaces, chains and routes of several steps aren't counted, and can be far faster. Against 5 measured rates of silanes' and aluminium alkyls' eliminations at high pressure, the rates were off by a mean factor of 18.1 in ωB97M-V, 19.8 in PBE0-D3(BJ) and 86.0 in r²SCAN-D4. As free-energy barriers, in ωB97M-V, 8 differences between them of over 0.2 eV (0.68 on average) were 29% off, and 100% had the right sign. So ωB97M-V missed our pass mark (tenfold, with differences under 50% off and 85% right in sign). No transition metal's rate was checked, nor the slowing at low pressure. These rates aren't in the simulation.", "CoH(PF3)4": {"fastest_at_400_°C": "CoH(PF3)4 → CoH(PF3)3 + PF3", "log10 of a ceiling on the calculated channels' forward rate per second at 200, 300 and 400 °C": {"ωB97M-V": [-0.3, 3.3, 5.7], "PBE0-D3(BJ)": [-1.5, 2.3, 5.0], "r²SCAN-D4": [-3.6, 0.6, 3.5], "ωB97M(2)": [-6.0, -1.4, 1.8], "CCSD(T)": [-2.4, 1.6, 4.3]}}, "Si3H8": {"fastest_at_400_°C": "Si3H8 → SiH3SiH + SiH4", "log10 of a ceiling on the calculated channels' forward rate per second at 200, 300 and 400 °C": {"ωB97M-V": [-6.4, -2.3, 0.6], "PBE0-D3(BJ)": [-8.8, -4.2, -1.2], "r²SCAN-D4": [-8.9, -4.2, -1.1], "ωB97M(2)": [-6.9, -2.7, 0.2], "CCSD(T)": [-7.0, -2.7, 0.2]}}}}, "simulated_growth": {"about": "Simulated every 25 °C. Growth is the metal's atoms a nm² in the last cycle, and counts from 0.15. It's unlimited, as in chemical vapour deposition, if it's over 30 or if a dose of the precursor by itself still deposits over a quarter as much after 200 to 1,900 s of it, on the shared steps, which lack any traps or routes that this cycle's add. That deposit may then still be changing, by tenfold or more. What one reactant deposits otherwise is named at about that share, and etching is a net loss of the metal. Such rates assume an endless supply of gas. Self-limited growth needn't be saturated, since the cycle may clear the residues that stop a reactant by itself. A window is where growth is self-limited, the metal's share of the deposit is within 9 at.% of the film's, the precursor doesn't go on depositing with its residues, and no foreign solid is named. One is named only if it's favoured at the end of every dose (in unlimited growth, of the precursor's), among the elements and the incomplete set of compounds, nearly all binary, that were calculated. The face also has to hold over one atom a nm² of each of its foreign elements, even if only in whole ligands, so a solid may be favoured within a window too. Of several, the one that gains most for each of its atoms is named, though another may be more stable. All four functionals put every checked deposition from a halide, a carbonyl or RuO4 too far uphill, by about half of its enthalpy's mean size, so a lack of growth, or etching, may be false even where they agree.", "doubt": "Any metal from the precursor by itself grows at this compound face's rates, though it would soon cover the face, so such growth may be false. ", "rev-vdW-DF2": {"outcomes": {"50 to 650 °C": "no growth of CoSi2"}, "°C": [100, 150, 200, 250, 300, 350, 400], "Co in a cycle": [0.0072, 0, 0, 0, 0.0069, 0.01, 0.015], "Si in a cycle": [0.015, 0, 0.0056, 0.0088, 0.014, 0.021, 0.03], "Co from the precursor alone": [0, 0, 0, 0.006, 0.0071, 0.0062, 0.011], "still_changing_in_the_last_cycle": "100 and 425 to 650 °C", "at_400_°C_where_the_cycles_give_no_growth": {"left_on_each_nm2": {"Si*": 15, "P*": 2.8}, "most_limiting_step": "CoH(PF3)4* → Co(PF3)4* + H*, in the dose and purge of CoH(PF3)4. Its barrier on the bare face is 0.55 eV. Made ten times faster both ways, it raises the growth a few cycles later from 0.015 to 0.12, the most of 19 tried that pile up no residue. Over the last 20 of 200 more cycles the mean growth is 0.037 with that haste, and 0.0092 without."}}, "r²SCAN+rVV10": {"outcomes": {"50 °C": "no growth of CoSi2", "75 °C": "no growth of CoSi2, with solid SiP favoured", "100 to 650 °C": "no growth of CoSi2"}, "°C": [100, 150, 200, 250, 300, 350, 400], "Co in a cycle": [0, 0, 0, 0, 0, 0, 0], "Si in a cycle": [0, 0, 0, 0, 0, 0, 0], "Co from the precursor alone": [0.017, 0, 0, 0, 0, 0, 0], "still_changing_in_the_last_cycle": "75 °C", "at_400_°C_where_the_cycles_give_no_growth": {"left_on_each_nm2": {"Si*": 15, "P*": 2.7}, "most_limiting_step": "The face is still slowly filling with P, of which the doses remove less than they bring."}}, "optB88-vdW": {"outcomes": {"50 to 250 °C": "no growth of CoSi2, with solid SiP favoured", "275 to 525 °C": "no growth of CoSi2", "550 to 625 °C": "self-limited growth", "650 °C": "self-limited growth; the precursor by itself deposits more if its residues can form Co2P"}, "°C": [100, 150, 200, 250, 300, 350, 400], "Co in a cycle": [0, 0, 0, 0, 0.0086, 0.016, 0.033], "Si in a cycle": [0, 0, 0.0053, 0.0097, 0.017, 0.031, 0.066], "Co from the precursor alone": [0, 0, 0, 0.0063, 0.016, 0.029, 0.028], "still_changing_in_the_last_cycle": "275 to 650 °C", "earlier_cycles_that_did_grow_where_the_last_doesn't,_if_ten_or_more": {"275 °C": 10, "300 °C": 13, "325 °C": 16, "350 °C": 22, "375 °C": 27, "400 °C": 34}, "at_400_°C_where_the_cycles_give_no_growth": {"left_on_each_nm2": {"Si*": 15, "P*": 5.0}, "most_limiting_step": "CoH(PF3)4* → Co(PF3)4* + H*, in the dose and purge of CoH(PF3)4. Its barrier on the bare face is 0.54 eV. Made ten times faster both ways, it raises the growth a few cycles later from 0.03 to 0.14, the most of 17 tried that pile up no residue. Over the last 20 of 200 more cycles the mean growth is 0.051 with that haste, and 0.0092 without."}}, "RPBE": {"outcomes": {"50 to 650 °C": "no growth of CoSi2"}, "°C": [100, 150, 200, 250, 300, 350, 400], "Co in a cycle": [0, 0, 0, 0, 0, 0, 0], "Si in a cycle": [0.0089, 0, 0, 0, 0, 0, 0], "Co from the precursor alone": [0, 0, 0, 0, 0, 0, "etches all within reach"], "still_changing_in_the_last_cycle": "100 to 125 °C", "at_400_°C_where_the_cycles_give_no_growth": {"left_on_each_nm2": {"Si*": 15}, "most_limiting_step": "None was confirmed. Making Si3H8(g) → SiH3SiHSiH2* + 2 H* ten times faster both ways raises the growth a few cycles later from 0.00012 to 0.00085, the most of 9 tried that pile up no residue, but that gain fades. Over the last 20 of 200 more cycles the mean growth is 1e-05 with that haste, and 2.2e-05 without. No other step was followed so long."}}, "rev-vdW-DF2, if every adsorbate crowds every other": {"50 to 650 °C": "no growth of CoSi2"}}, "one_simulated_cycle": {"about": "Cycle 100 of rev-vdW-DF2's simulation at 400 °C, on each nm². Only the largest amounts are given.", "doses": [{"dose": "CoH(PF3)4", "gases_given_off_less_taken_up": {"PF3(g)": 0.056, "CoH(PF3)4(g)": -0.015, "H2(g)": 0.0075, "SiF2(g)": 0.0067}, "left_after_its_purge": {"Si*": 15, "P*": 2.8}, "change_in_solids": {}}, {"dose": "Si3H8", "gases_given_off_less_taken_up": {"H2(g)": 0.049, "Si3H8(g)": -0.012}, "left_after_its_purge": {"Si*": 15, "P*": 2.8}, "change_in_solids": {}}]}, "simulated_window_up_to_400_°C": {"rev-vdW-DF2": "none", "r²SCAN+rVV10": "none", "optB88-vdW": "none", "RPBE": "none", "agreement": "No functional has one.", "rev-vdW-DF2, if every adsorbate crowds every other": "none"}}